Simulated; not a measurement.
{"formula": "Ir3S8", "space_group": "R-3", "property": "phonon spectrum", "method": {"name": "harmonic phonons by finite displacements in r²SCAN", "program": "The DFT code for the forces and phonopy 4.13 for the interpolation, with our own scripts for the force constants and sums", "known_error": "In our tests on crystals that r²SCAN makes magnetic metals, the highest optical frequency at Γ, without any longitudinal shift, was typically 4% from the measured one and at worst 19% (12 crystals), but it gave a stable ferromagnet (hcp Co) a large imaginary mode in two programs."}, "notes": ["The force constants are from frozen waves at 4 distinct wavevectors, on a superlattice that is at least 11 Å across.", "The sums over the modes are given whether or not the crystal survives to each temperature, and leave out anharmonicity, thermal expansion and the spins' part.", "The k-points can move a metal's low modes far: in our tests a denser mesh raised one by half in one metal, and made a large imaginary one real in another.", "The spectrum is that of this magnetic state, and weak moments that the real metal lacks could hide an instability.", "An instability that the Fermi surface causes between the calculated wavevectors could be missed, as could a weak one to a uniform strain.", "The Debye temperature is that of a Debye spectrum with the same mean frequency, and can lie far from the usual one, which rests on the sound waves.", "The dispersion's lines are in the reciprocal axes of the conventional cell, and run from Γ up to the wave that doubles the primitive cell. A point with * is interpolated, which is least sure for the lowest branches, and can make a real mode imaginary. Without the LO–TO splitting, its longitudinal modes may be too low at ζ = 0, and any interpolated point is less sure.", "Wavevectors q are in the reciprocal axes of the conventional cell.", "The values leave out spin–orbit coupling.", "The remaining notes are on the crystal's structure and ground state.", "The ground state's two gaps alone don't show whether spin–orbit coupling has inverted the bands.", "r²SCAN can choose the wrong magnetic order, or give one to a crystal that really has none."], "caution": "Some of these results are doubtful; see the notes after them.", "values": {"has_imaginary_modes": false, "highest_frequency_cm-1": 442, "optical_frequencies_at_gamma_cm-1": [109, 122, 128, 128, 160, 160, 220, 233, 233, 243, 279, 279, 291, 293, 306, 306, 317, 317, 329, 332, 362, 362, 367, 405, 405, 417, 417, 418, 435, 435], "frequencies_at_zone_boundary_cm-1": {"q = (1/2, 0, 1/2)": [76, 79, 95, 103, 122, 139, 139, 145, 159, 208, 210, 216, 237, 262, 279, 289, 291, 301, 308, 321, 322, 332, 345, 362, 371, 374, 381, 381, 416, 422, 430, 438, 442], "q = (0, 1/2, 1)": [105, 107, 116, 122, 125, 136, 141, 146, 164, 179, 193, 196, 229, 265, 267, 282, 295, 306, 310, 319, 337, 338, 347, 364, 373, 374, 384, 386, 419, 422, 434, 438, 438], "q = (0, 0, 3/2)": [122, 126, 126, 131, 131, 133, 154, 154, 158, 158, 164, 187, 216, 271, 273, 273, 293, 314, 314, 328, 328, 341, 369, 371, 371, 379, 402, 402, 406, 406, 437, 439, 439]}, "dispersion_cm-1": {"(ζ, 0, 0)": {"ζ = 0": [0, 0, 0, 109, 122, 128, 128, 160, 160, 220, 233, 233, 243, 279, 279, 291, 293, 306, 306, 317, 317, 329, 332, 362, 362, 367, 405, 405, 417, 417, 418, 435, 435], "ζ = 3/4*": [102, 108, 112, 119, 125, 134, 149, 150, 155, 183, 193, 201, 226, 268, 274, 284, 294, 304, 308, 322, 325, 338, 357, 366, 372, 377, 390, 394, 415, 420, 433, 435, 439], "ζ = 3/2": [105, 107, 116, 122, 125, 136, 141, 146, 164, 179, 193, 196, 229, 265, 267, 282, 295, 306, 310, 319, 337, 338, 347, 364, 373, 374, 384, 386, 419, 422, 434, 438, 438]}, "(ζ, ζ, 0)": {"ζ = 0": [0, 0, 0, 109, 122, 128, 128, 160, 160, 220, 233, 233, 243, 279, 279, 291, 293, 306, 306, 317, 317, 329, 332, 362, 362, 367, 405, 405, 417, 417, 418, 435, 435], "ζ = 1/3*": [82, 98, 110, 121, 128, 133, 138, 143, 158, 192, 199, 207, 230, 265, 273, 284, 294, 304, 312, 318, 330, 336, 339, 366, 371, 377, 377, 399, 406, 425, 435, 437, 438], "ζ = 1/2": [105, 107, 116, 122, 125, 136, 141, 146, 164, 179, 193, 196, 229, 265, 267, 282, 295, 306, 310, 319, 337, 338, 347, 364, 373, 374, 384, 386, 419, 422, 434, 438, 438]}, "(0, 0, ζ)": {"ζ = 0": [0, 0, 0, 109, 122, 128, 128, 160, 160, 220, 233, 233, 243, 279, 279, 291, 293, 306, 306, 317, 317, 329, 332, 362, 362, 367, 405, 405, 417, 417, 418, 435, 435], "ζ = 3/4*": [86, 86, 102, 118, 129, 129, 138, 158, 158, 201, 201, 213, 228, 278, 286, 286, 290, 299, 299, 319, 319, 335, 357, 368, 369, 369, 403, 403, 415, 415, 428, 435, 435], "ζ = 3/2": [122, 126, 126, 131, 131, 133, 154, 154, 158, 158, 164, 187, 216, 271, 273, 273, 293, 314, 314, 328, 328, 341, 369, 371, 371, 379, 402, 402, 406, 406, 437, 439, 439]}}, "density_of_states": {"bin_width_cm-1": 25, "percent_of_modes": [0, 0, 1, 3, 9, 9, 5, 4, 5, 3, 4, 8, 10, 7, 9, 7, 5, 10]}, "mean_frequency_cm-1": 274, "mean_frequency_by_element_cm-1": {"Ir": 153, "S": 319}, "debye_temperature_of_the_mean_frequency_K": 525, "widest_gap_cm-1": 19, "branch_groups": [{"branches": 13, "range_cm-1": [0, 243], "kinetic_energy_percent": {"Ir": 62, "S": 38}}, {"branches": 20, "range_cm-1": [262, 442], "kinetic_energy_percent": {"S": 95}}], "zero_point_energy_meV_per_atom": 50.9, "vibrational_free_energy_meV_per_atom": {"50 K": 51, "100 K": 49, "200 K": 39, "298 K": 19, "600 K": -79, "1000 K": -268}, "vibrational_entropy_J_per_K_mol_atoms": {"50 K": 1.2, "100 K": 5.3, "200 K": 14.9, "298 K": 22.8, "600 K": 38.8, "1000 K": 51.2}, "isochoric_heat_capacity_J_per_K_mol_atoms": {"50 K": 3.1, "100 K": 9.4, "200 K": 17.9, "298 K": 21.3, "600 K": 23.9, "1000 K": 24.6}, "isochoric_specific_heat_at_298_K_J_per_g_K": 0.281, "mean_on_site_force_constant_N_per_m": {"Ir": 323, "S": 207}, "rms_displacement_along_one_axis_at_298_K_Å": {"Ir": 0.053, "S": 0.065}, "rms_displacement_along_one_axis_at_0_K_Å": {"Ir": 0.026, "S": 0.044}, "rms_displacement_by_axis_at_298_K_Å": {"Ir": {"c": 0.056, "perpendicular to c": 0.051}, "S": {"c": 0.069, "perpendicular to c": 0.063}}}, "structure": {"cell": {"a": 7.993, "c": 9.965}, "sites": [["Ir", "9d", 0.5, 0, 0.5], ["S", "6c", 0, 0, 0.129], ["S", "18f", 0.0207, 0.2641, 0.3678]], "relaxed_in": "r²SCAN", "starting_structure": "a calculated one from the Materials Project"}, "ground_state": {"method": "r²SCAN", "program": "dft", "energy_above_hull_meV_per_atom": 0, "magnetic_order": "antiferromagnetic"}, "notes_on_the_results": {"notes": ["With so small a gap the electrons are smeared by 0.15 eV, as a metal's are, which can put some of them across it.", "The band gap in r²SCAN is too small for Born charges, so the LO–TO splitting is left out near Γ, and the top of each band of modes may be too low. So may the highest frequency, and any gap between the bands may be too wide or not be real.", "The zone's boundary is listed only where a wave doubles the cell. The softest mode there has 76% of its kinetic energy on Ir and 24% on S, and moves the atoms mostly perpendicular to c.", "It's calculated as a metal, without LO–TO splitting, so if the real crystal has a gap, the top of each band of modes may be too low.", "The forces are those of its calculated antiferromagnetic order at 0 K.", "The remaining notes are on the crystal's structure and ground state.", "Learned potentials relaxed some other structures of this formula and put them higher, and DFT didn't calculate them, so one may still be lower.", "In r²SCAN, a gap as narrow as this crystal's is often half the real one, or less."]}, "run_times": {"this_property": ["r²SCAN single point, 58 runs (spin-polarised): from 83 s (22 atoms, 288 k-points) to 6.1 min (44 atoms, 144 k-points) on 16 vCPUs (AMD EPYC), summing to 3.2 h.", "phonopy, phonon spectrum and thermal properties from given force constants (11 atoms): 2 s on 4 vCPUs (AMD EPYC).", "phonopy, phonon density of states from given force constants (11 atoms): 2 s on 4 vCPUs (AMD EPYC).", "phonopy, phonon dispersion from given force constants (11 atoms): 2 s on 4 vCPUs (AMD EPYC).", "Together these used 51 vCPU-hours."]}}